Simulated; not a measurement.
{"film": "amorphous In–Ga oxide (In:Ga = 2:1)", "defect": "one added H", "method": "Plane-wave PAW DFT in VASP 6.6.1, with the potentials In_d, Ga_d_GW, Zn, O and H, at 450 eV, in a periodic amorphous cell of about 72 metal atoms, made self-consistent at the one k-point (¼, ¼, ¼). Each run begins with a rough one in PBEsol, which in a charged cell gives a BRMIX warning, as it starts from neutral atoms. Every run is a single point at a structure that r²SCAN relaxed in our DFT code, in a cell that a learned potential had quenched. A defect's structure is a minimum from a search about one site. It needn't be the lowest there, nor its charge the stable one. The cell has one defect for about 100 O, and a uniform background cancels any charge. Its O are matched to the perfect film's by the least movement, which also names any vacant site, and a distance from the defect is from the nearest of that site and its H. r²SCAN and LAK are meta-GGAs, and HSE06 is a screened hybrid. A quadrupole coupling, as NMR sees it, is C_Q = eQV_zz/h, where V_zz is the largest principal value in size of the electric field gradient at the nucleus, with the atoms at rest and no spin. η is that tensor's asymmetry, from 0 to 1, and near 1 the sign of C_Q means little. Q is 2.85783 for ²H, −25.58 for ¹⁷O, 772 for ¹¹⁵In, 107 for ⁷¹Ga and 122 for ⁶⁷Zn, in mb (Pyykkö, Mol. Phys. 116, 1328, 2018), the last good to 8%. The cores are frozen, so their polarisation is left out. The atoms described are any H, any hydroxyl's O, the nearest metal to any H on metal and, where electrons are trapped, the nearby metal or pair of metals whose spheres gain most s electrons in r²SCAN. Beside an H, those must also match the metals that hold the electrons in our DFT code. If that leaves no O or no metal, the most changed one is added, which is that within 4 Å whose 1s level the defect moves most, up or down. In, Ga and Zn count as bonded to O within 2.65, 2.35 and 2.5 Å, and to H within 2.45, 2.2 and 2.25, and H to O within 1.3.", "film's_making": "The film is modelled by 8 cubic, periodic and stoichiometric cells of 180 atoms, with no surface and no hydrogen of their own. A learned potential cooled each from a melt, at 10 K/ps from 1,900 to 700 K, at no pressure. r²SCAN relaxed the cells to zero pressure, though a cube keeps a shear stress of about 1 GPa, and aged them: it put a vacancy (neutral, and +2) or a proton at each O, or a hydride beside each metal atom, relaxed, undid that and relaxed again, and kept any form that was over 0.04 eV lower with no O–O or metal–metal bond. A wider search can still find lower ones. A sputtered or ALD film isn't made so, and its structure may differ.", "known_errors": "Against PySCF's r²SCAN with all electrons in 11 small molecules, the gradients at In, Ga and Zn were on average 10 to 12% too small with the usual potentials, and 2 to 4% with semicore ones, which free the next s and p shells. With either they were about 4% too small at O, and 3% too large at H. In four cells of amorphous InGaZnO₄, semicore potentials raised In's by 10%, Ga's by 9% and Zn's by 4%. No value here is corrected for that. In five defects' cells with the usual potentials, a cutoff of 600 eV or four k-points moved an element's in r²SCAN by under 1% on average. No larger cell was tried, and no second code has repeated a film.", "lab_check": "Against seven measured couplings of Zn, Ga and O in crystalline oxides and hydroxides, r²SCAN's median miss was 20%, which misses our bar of 15%, LAK's 20% and HSE06's 18%. r²SCAN's were 20 to 26% too small at three Ga, 43% at the one Zn, and up to 17% too large at three O. With semicore potentials, which we tried afterwards, its median miss was 18%. We found none at In or H, or in a film.", "series": "Quadrupole couplings: added H atoms in amorphous In–Ga oxide (In:Ga = 2:1)", "cell": {"name": "cell 5, site 123", "atoms_with_no_defect": "In48 Ga24 O108", "side_Å": 13.2, "film's_density_g/cm³": 6.44}, "charge": "−1", "hydrogen_is": "H on metal", "atoms_within_4_Å_of_the_defect_or_described_below,_by_their_numbers_in_this_cell,_xyz_in_Å": "H 180: 0.00 0.00 0.00; In 20: 1.28 -0.83 -1.23; In 16: -0.57 -1.12 1.56; O 179: 2.53 -0.66 0.45; O 175: 0.39 -2.62 0.36; O 99: 0.01 0.67 -2.67; O 137: -2.25 0.41 1.57; O 107: 0.83 -0.05 2.74; Ga 65: 2.38 0.84 1.53; O 176: -0.09 -2.00 -2.33; O 171: -2.54 0.72 -1.64; O 123: -2.19 -2.17 0.68; Ga 48: -1.09 2.09 -2.11; O 72: -1.07 2.98 -0.47; O 177: 1.57 2.46 1.82; In 8: -3.46 -0.67 -0.23; In 47: -2.60 2.32 0.85; In 46: -1.65 -0.70 -3.14; In 11: -1.20 -3.32 -0.90; O 97: 2.84 0.24 -2.30; In 33: 0.04 1.79 3.38; O 155: -2.68 -2.17 -1.86; O 85: -1.14 3.10 2.24", "about_this_form": ["This form came from a search for H on metal, which usually isn't the lowest at this charge: in r²SCAN a hydroxyl beside a metal–metal bond is often lower.", "The film doesn't go back once this defect is undone, so its changes include a lasting rearrangement."], "nuclei": [{"nucleus": "²H of atom 180", "is": "an H on metal", "neighbours_(and_how_many_O_each_metal_has)": "In at 1.96 Å (6 O), In at 2.00 Å (5 O); nearest O at 2.65 and 2.67 Å", "C_Q_MHz": {"r²SCAN": 0.034, "LAK": 0.036, "HSE06": 0.036}, "η": {"r²SCAN": 0.55, "LAK": 0.54, "HSE06": 0.55}}, {"nucleus": "¹⁷O of atom 107", "is": "the most changed O within 4 Å", "neighbours_(and_how_many_O_each_metal_has)": "In at 2.09 Å (5 O), In at 2.12 Å (5 O), Ga at 2.16 Å (5 O), In at 2.21 Å (5 O)", "from_the_defect_Å": 2.86, "in_the_perfect_film": "In at 2.07 Å (5 O), In at 2.13 Å (6 O), In at 2.17 Å (6 O), Ga at 2.26 Å (5 O)", "moved_from_there_Å": 0.26, "in_the_perfect_film_in_r²SCAN": {"C_Q_MHz": 2.73, "η": 0.65}, "C_Q_MHz": {"r²SCAN": 1.99, "LAK": 1.81, "HSE06": 2.16}, "η": {"r²SCAN": 0.2, "LAK": 0.22, "HSE06": 0.18}}, {"nucleus": "¹¹⁵In of atom 20", "is": "the nearest metal to an H on metal", "neighbours": "O at 2.10, 2.11, 2.17, 2.43, 2.44 and 2.55 Å; H at 1.96 Å; nearest metal Ga at 3.20 Å", "from_the_defect_Å": 1.96, "in_the_perfect_film": "O at 2.05, 2.08, 2.13, 2.31, 2.35 and 2.56 Å; nearest metal Ga at 3.24 Å", "moved_from_there_Å": 0.18, "in_the_perfect_film_in_r²SCAN": {"C_Q_MHz": 248, "η": 0.77}, "C_Q_MHz": {"r²SCAN": -225, "LAK": -224, "HSE06": -237}, "η": {"r²SCAN": 0.9, "LAK": 0.91, "HSE06": 0.89}}], "other_atoms_within_4_Å": {"columns": "the atom (and its neighbours), its distance from the defect in Å, C_Q in MHz in the perfect film in r²SCAN, the same here in r²SCAN, LAK and HSE06, and η here in r²SCAN", "rows": ["In 16 (5 O and 1 H, was 6 O) 2.00 269 204 203 215 0.74", "O 179 (In2Ga) 2.65 4.15 5.42 5.10 5.66 0.08", "O 175 (In3Ga) 2.67 3.65 4.26 3.96 4.42 0.55", "O 99 (In3Ga) 2.75 -2.43 -2.58 -2.46 -2.71 0.91", "O 137 (In3Ga) 2.78 2.58 2.48 2.33 2.62 0.65", "Ga 65 (5 O) 2.95 14.8 -28.2 -28.5 -29.5 0.18", "O 176 (In4) 3.07 2.33 1.98 1.92 2.01 0.49", "O 171 (In3Ga) 3.11 2.83 3.00 2.79 3.20 0.55", "O 123 (In4) 3.16 1.99 1.98 1.96 1.98 0.79", "Ga 48 (5 O) 3.17 16.4 -15.7 -15.8 -16.3 0.97", "O 72 (In3Ga) 3.20 2.17 2.29 2.06 2.44 0.56", "O 177 (In3Ga) 3.44 -3.13 -3.65 -3.43 -3.81 0.45", "In 8 (7 O) 3.54 136 145 145 152 0.61", "In 47 (6 O) 3.58 170 166 166 174 0.29", "In 46 (7 O) 3.62 122 110 109 116 0.69", "In 11 (6 O) 3.64 -83 93 92 97 0.88", "O 97 (In3, was In3Ga) 3.66 2.66 2.86 2.71 3.01 0.94", "In 33 (5 O) 3.82 143 -132 -130 -139 0.45", "O 155 (In3Ga) 3.92 2.18 2.29 2.20 2.34 0.34", "O 85 (In4) 3.99 2.71 2.54 2.37 2.67 0.21"]}, "run_times": ["r²SCAN ground state, with core levels and field gradients, in VASP, 2 runs (180 to 181 atoms): 672 to 1,115 s each on 16 vCPUs (AMD EPYC, Intel Xeon).", "LAK ground state, with core levels and field gradients, in VASP (181 atoms): 633 s on 16 vCPUs (Intel Xeon).", "HSE06 ground state, with core levels and field gradients, in VASP (181 atoms): 3,219 s on 16 vCPUs (AMD EPYC)."]}